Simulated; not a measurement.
{"formula": "Cu2SiSeS2", "space_group": "Imm2", "property": "effective masses", "method": {"name": "r²SCAN without spin–orbit coupling or phonons, as the bare bands' conductivity masses, averaged over each edge's carriers at 300 K", "program": "The DFT code and BoltzTraP2 26.3.1"}, "notes": ["A carrier's mass is the harmonic mean over directions.", "The distance to the next band is the least at one k-point, among the states within 0.1 eV of the edge.", "Coordinates of k are in the reciprocal axes of the conventional cell.", "The remaining notes are on the crystal's structure and ground state.", "r²SCAN puts Cu's and Ag's filled d levels too high, so such a compound's gap is typically 0.6 to 1.1 eV too narrow, and can close."], "caution": "Some of these results are doubtful; see the notes after them.", "structure": {"cell": {"a": 3.745, "b": 11.058, "c": 5.369}, "sites": [["Cu", "4d", 0, 0.3253, 0], ["Si", "2a", 0, 0, 0.0604], ["Se", "2b", 0, 0.5, 0.2856], ["S", "4d", 0, 0.1631, 0.2633]], "relaxed_in": "r²SCAN", "starting_structure": "a calculated one, made by putting other elements into a structure from the Materials Project or the Crystallography Open Database and relaxing it with the learned potential PET-OMat"}, "values": {"electron_mass_mₑ": 0.37, "electron_masses_by_direction_mₑ": {"along a": 0.16, "along b": 0.77, "along c": 1.6}, "electron_density_of_states_mass_mₑ": 0.84, "effective_density_of_conduction_states_at_300_K_per_cm3": 1.9e+19, "conduction_bottom_at": "near k = (0, 1, 0.21)", "distance_to_the_next_conduction_band_eV": 1.73, "hole_mass_mₑ": 0.85, "hole_masses_by_direction_mₑ": {"along a": 0.37, "along c": 1.3, "along b": 15}, "hole_density_of_states_mass_mₑ": 2.1, "effective_density_of_valence_states_at_300_K_per_cm3": 7.7e+19, "valence_top_at": "zone-boundary point k = (0, 1, 0)", "distance_to_the_next_valence_band_eV": 0.37}, "ground_state": {"method": "r²SCAN", "program": "dft", "energy_above_hull_meV_per_atom": 4, "magnetic_order": "none"}, "notes_on_the_results": {"notes": ["HSE06 puts the valence top at Γ, so the holes' masses may differ from these.", "The gap of these bands, 0.51 eV, is well under HSE06's with spin–orbit coupling, 1.26, so a light band's mass is probably too light."], "on_the_method": {"known_error": "These bands' gap is far from HSE06's, which our tests don't cover, and a light band's mass can then be off by a factor of two or more."}}, "run_times": {"this_property": ["r²SCAN single point with band energies, 7 runs (6 atoms, 192 k-points): from 11 s (bands at 80 k-points) to 55 s (bands at 225 k-points) on 4 vCPUs, summing to 3.4 min.", "BoltzTraP2, band interpolation and Boltzmann transport (6 atoms, 4 bands, 619 irreducible k-points): 35 s on 4 vCPUs (Intel Xeon).", "Together these used 16 vCPU-minutes."]}}